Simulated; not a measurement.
{"material": "amorphous Hf₆₃Y₃₇ oxide", "family": "amorphous high-κ oxides", "design": {"base": "Hf", "second": "Y", "second_percent": 37, "third": null, "third_percent": 0, "fourth": null, "fourth_percent": 0, "nitrogen": 0}, "nominal_atomic_percent": {"Hf": 22.38, "O": 64.48, "Y": 13.14}, "method": "One cell of this glass, which learned potentials quenched from the melt and DFT then relaxed. One cell's values scatter about the glass's. Springs kept the hot anions from pairing. So fast a quench leaves more disorder than a real glass has, and the composition may really crystallise or unmix. VASP then calculated the cells in r²SCAN+rVV10 at one k-point, without spin. A cell counts as relaxed if no force is over 0.15 eV/Å. A learned potential proposes how the ions follow a strain or a field, and directions in which it slides are pinned. That can leave one cell's modulus a fifth too high. The moduli are Voigt's averages, an upper bound. Neighbours are counted within 1.32 times the cation's usual distance to its three nearest anions, and their means are over the cations. The mean bond length averages each kind of bond's median. The formation energy is from the elements' crystals and molecules, whose runs had their own cutoff and k-meshes, with no correction. The electrons' responses are plain r²SCAN's. The spectrum is of independent electrons on a finer mesh, with the empty bands raised by HSE06's shift. Tauc's line is fitted where α is 30,000 to 200,000 per cm, and no gap is given where it ends well below the cells' lowest transitions. The index is at 633 nm, from ε∞ in a finite field, with that spectrum's dispersion.", "check_against_measurements": {"summary": "Against measurements on dense films and bulk glasses of oxides and oxynitrides, this method's mean error, and its root-mean-square error in a change, were: density 1% low and 5% (45 cases); Young's modulus 18% low and 21% (29 cases); index 1% high and 3% (34 cases); dielectric constant κ 3% low and 37% (76 cases); Tauc gap 13% low and 23% (31 cases, and 1 with no value). Over amorphous materials of all sorts, they were 1% high and 2% for 50 bond lengths, and 1% high and 13% for 53 coordination numbers. No formation energy or thermal conductivity was compared.", "properties": {"density": {"bar": "met", "least_change_taken_as_resolved": "12%"}, "Young's modulus": {"bar": "missed, with an error in a change of 21% (23% among films), against a bar of 11% and 64% for predicting no change", "least_change_taken_as_resolved": "26%"}, "refractive index": {"bar": "missed, with an error in a change of 4.1% among films, against a bar of 3.5% and 19% for predicting no change", "least_change_taken_as_resolved": "7%"}, "dielectric constant κ": {"bar": "missed, with an error in a change of 37% (45% among films), against a bar of 15% and 90% for predicting no change", "least_change_taken_as_resolved": "57%"}, "Tauc gap": {"bar": "missed, with an error in a change of 23%, against a bar of 9% and 39% for predicting no change", "least_change_taken_as_resolved": "26%"}, "mean bond length": {"bar": "missed, with an error in a change of 2.7% among films, against a bar of 2% and 22% for predicting no change", "least_change_taken_as_resolved": "4%"}, "mean coordination number": {"bar": "missed, with an error in a change of 13% (15% among films), against a bar of 10% and 69% for predicting no change", "least_change_taken_as_resolved": "17%"}}}, "atoms_in_the_cell": {"Hf": 23, "O": 67, "Y": 14}, "density_g_per_cm3": 7.832, "youngs_modulus_gpa": 123.076, "mean_coordination": 6.514, "mean_bond_length_angstrom": 2.194, "formation_energy_ev_per_atom": -3.787, "bulk_modulus_gpa": 97.384, "shear_modulus_gpa": 47.727, "failures": [], "structure_from_the_learned_potential": {"cubic_cell_side_angstrom": 11.119, "positions_angstrom": {"Hf": [[9.801, 6.231, 4.445], [4.594, 2.812, 6.045], [6.128, 5.946, 3.553], [1.579, 2.475, 2.074], [3.956, 8.423, 5.788], [8.968, 3.238, 2.197], [1.069, 4.499, 10.712], [5.679, 9.286, 2.785], [5.186, 1.403, 9.436], [10.032, 4.77, 7.664], [0.102, 9.598, 10.773], [6.389, 9.826, 7.898], [6.69, 0.617, 4.71], [3.372, 0.348, 0.624], [4.814, 4.526, 9.75], [9.719, 0.271, 6.433], [8.512, 8.074, 1.405], [10.677, 1.816, 9.667], [3.798, 5.726, 1.42], [2.34, 9.161, 2.486], [0.528, 6.608, 1.853], [8.157, 8.977, 5.148], [7.735, 3.69, 5.158]], "O": [[9.063, 10.015, 1.798], [9.488, 4.149, 4.085], [4.037, 9.712, 1.45], [4.969, 4.177, 0.611], [4.564, 2.999, 8.166], [6.145, 9.696, 4.874], [4.352, 4.865, 3.187], [8.796, 10.856, 4.517], [8.08, 4.433, 7.082], [10.325, 6.481, 6.459], [6.961, 0.4, 9.263], [9.84, 9.42, 6.685], [0.969, 1.326, 8.394], [0.552, 5.798, 3.806], [5.142, 6.956, 5.05], [0.303, 3.932, 8.989], [6.535, 2.153, 6.223], [6.17, 5.828, 9.039], [3.483, 2.068, 1.701], [7.615, 8.09, 6.863], [3.798, 9.453, 3.965], [9.177, 2.275, 6.085], [9.355, 6.014, 9.053], [0.526, 8.698, 1.566], [7.251, 8.844, 9.338], [10.273, 0.23, 10.868], [5.375, 0.861, 0.291], [1.166, 9.557, 4.071], [6.707, 9.144, 0.94], [9.207, 3.208, 9.235], [9.692, 6.688, 2.345], [1.788, 0.231, 2.233], [9.512, 0.756, 8.333], [6.33, 0.064, 2.695], [9.829, 4.276, 0.771], [0.702, 6.396, 11.042], [9.569, 8.426, 10.789], [7.543, 6.6, 0.377], [0.334, 9.176, 8.847], [2.982, 1.588, 6.531], [7.802, 5.954, 4.909], [2.769, 4.321, 9.712], [7.19, 4.418, 2.648], [7.792, 2.149, 1.038], [0.252, 0.615, 5.281], [7.552, 2.183, 3.746], [4.744, 1.419, 4.488], [1.917, 2.932, 3.989], [5.848, 4.413, 5.267], [2.415, 7.198, 5.714], [7.343, 8.033, 3.313], [10.632, 1.994, 2.709], [2.488, 9.814, 6.465], [2.069, 10.198, 10.731], [5.211, 7.09, 2.059], [0.48, 4.083, 6.472], [3.333, 4.345, 6.293], [6.441, 3.146, 9.746], [4.118, 6.374, 10.676], [5.032, 8.294, 7.469], [9.918, 8.247, 4.421], [1.879, 4.607, 1.577], [7.552, 10.904, 6.603], [4.687, 10.913, 8.227], [3.257, 1.236, 9.935], [0.833, 2.505, 0.142], [2.485, 7.124, 2.404]], "Y": [[7.638, 0.026, 0.425], [11.047, 2.788, 4.894], [0.609, 8.476, 5.944], [2.576, 0.338, 4.851], [10.576, 10.751, 3.106], [2.567, 5.277, 4.569], [2.107, 3.227, 7.823], [2.37, 10.788, 8.495], [7.808, 2.14, 8.054], [6.417, 6.258, 6.846], [8.13, 4.759, 10.437], [5.711, 2.538, 2.035], [9.314, 8.135, 8.579], [5.905, 7.621, 10.616]]}}, "structure_relaxed_by_dft": {"cubic_cell_side_angstrom": 11.084, "positions_angstrom": {"Hf": [[9.787, 6.22, 4.458], [4.575, 2.816, 6.009], [6.124, 5.941, 3.525], [1.569, 2.473, 2.067], [3.941, 8.413, 5.773], [8.959, 3.237, 2.204], [1.011, 4.483, 10.688], [5.649, 9.258, 2.769], [5.163, 1.396, 9.416], [9.982, 4.734, 7.665], [0.134, 9.502, 10.698], [6.388, 9.793, 7.875], [6.685, 0.628, 4.678], [3.352, 0.354, 0.613], [4.776, 4.516, 9.71], [9.683, 0.284, 6.424], [8.477, 8.039, 1.389], [10.644, 1.781, 9.639], [3.778, 5.71, 1.407], [2.33, 9.123, 2.478], [0.512, 6.567, 1.855], [8.142, 8.954, 5.121], [7.713, 3.693, 5.146]], "O": [[9.014, 9.976, 1.802], [9.468, 4.149, 4.086], [4.025, 9.68, 1.432], [4.98, 4.182, 0.596], [4.546, 2.998, 8.127], [6.127, 9.676, 4.864], [4.362, 4.817, 3.147], [8.761, 10.835, 4.499], [8.032, 4.43, 7.064], [10.257, 6.49, 6.487], [6.93, 0.388, 9.242], [9.772, 9.393, 6.645], [0.949, 1.301, 8.341], [0.557, 5.756, 3.81], [5.096, 6.931, 5.006], [0.291, 3.883, 8.961], [6.513, 2.157, 6.184], [6.152, 5.81, 9.011], [3.472, 2.085, 1.681], [7.566, 8.085, 6.836], [3.799, 9.422, 3.939], [9.159, 2.287, 6.092], [9.323, 5.965, 9.068], [0.517, 8.67, 1.57], [7.235, 8.804, 9.318], [10.306, 0.178, 10.839], [5.349, 0.857, 0.297], [1.18, 9.529, 4.07], [6.678, 9.111, 0.932], [9.163, 3.187, 9.224], [9.648, 6.665, 2.359], [1.797, 0.232, 2.226], [9.454, 0.729, 8.334], [6.332, 0.068, 2.671], [9.882, 4.287, 0.784], [0.728, 6.406, 11.0], [9.545, 8.37, 10.745], [7.49, 6.562, 0.393], [0.354, 9.105, 8.747], [2.986, 1.575, 6.513], [7.779, 5.954, 4.894], [2.738, 4.287, 9.706], [7.193, 4.422, 2.627], [7.79, 2.188, 1.005], [0.251, 0.612, 5.266], [7.566, 2.188, 3.724], [4.741, 1.446, 4.427], [1.945, 2.868, 3.999], [5.827, 4.415, 5.233], [2.402, 7.185, 5.712], [7.308, 8.0, 3.298], [10.603, 1.998, 2.71], [2.497, 9.795, 6.429], [2.09, 10.125, 10.682], [5.172, 7.086, 2.04], [0.474, 4.104, 6.457], [3.323, 4.352, 6.28], [6.406, 3.122, 9.713], [4.073, 6.358, 10.624], [5.012, 8.254, 7.456], [9.906, 8.235, 4.395], [1.853, 4.589, 1.579], [7.526, 10.909, 6.589], [4.673, 10.862, 8.207], [3.226, 1.246, 9.889], [0.83, 2.468, 0.141], [2.47, 7.085, 2.423]], "Y": [[7.588, 0.032, 0.449], [11.033, 2.792, 4.891], [0.621, 8.471, 5.983], [2.561, 0.371, 4.797], [10.553, 10.693, 3.085], [2.596, 5.3, 4.552], [2.109, 3.212, 7.808], [2.378, 10.749, 8.447], [7.764, 2.129, 8.031], [6.368, 6.242, 6.823], [8.064, 4.711, 10.442], [5.673, 2.56, 2.056], [9.282, 8.068, 8.524], [5.861, 7.605, 10.58]]}}, "run_times": ["melt and quench on the learned potential PET-MAD-S 1.6 (with VASP's single points, to correct its pressure), 6 runs (96 to 104 atoms): 3,754 to 8,834 s each on 4 vCPUs (AMD EPYC, Intel Xeon).", "r²SCAN+rVV10 relaxation in VASP, 6 runs (96 to 104 atoms): 282 to 2,022 s each on 16 vCPUs (AMD EPYC, Intel Xeon).", "r²SCAN response to a field in VASP, 4 runs (96 to 104 atoms): 823 to 2,108 s each on 16 vCPUs (AMD EPYC, Intel Xeon).", "r²SCAN+rVV10 force constants in VASP, 4 runs (96 to 104 atoms): 548 to 1,080 s each on 16 vCPUs (AMD EPYC, Intel Xeon).", "r²SCAN+rVV10 elastic constants in VASP, 6 runs (96 to 104 atoms): 655 to 1,992 s each on 16 vCPUs (AMD EPYC, Intel Xeon).", "HSE06 levels in VASP, 4 runs (96 to 104 atoms): 265 to 337 s each on 16 vCPUs (AMD EPYC, Intel Xeon).", "r²SCAN optical spectrum in VASP, 4 runs (96 to 104 atoms): 811 to 2,467 s each on 16 vCPUs (AMD EPYC)."]}